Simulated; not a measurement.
{"formula": "CeFe4P12", "space_group": "Im-3", "property": "point defect", "of": {"defect": "Ce vacancy"}, "method": {"name": "r²SCAN supercell at one k-point, searched from several starting structures in PBEsol, corrected for its size, and set against HSE06's band edges", "program": "VASP 6.6.1, with our DFT code for the band edges and the permittivity, and pydefect 0.10.1 for the correction"}, "notes": ["Charges from +2 to −4 were calculated, in a supercell of 68 atoms whose images lie 11.0 Å apart. There, at one mean-value k-point, away from Γ, VASP relaxed twelve defect structures with PBEsol, and then, with r²SCAN, the best at each charge that the defect held. A relaxation stops, often at its first step in the second functional, once it is predicted to gain under 4 meV more in the first or 8 meV in the second, and that gain is counted. One that runs out of steps may have up to 50 meV left. The size correction (after Kumagai and Oba) uses a static permittivity of 38.", "Two or more of the vacancy's holes can bond the anions around it in many ways, and the search began from few of those. In our tests on cations' vacancies a wider one lowered some states by over 1 eV, and changed the stable charges of 25 of 38, mostly by adding a positive one low in the gap. So at the charges that hold that many holes the energy may be too high, and a stable charge or a level may be missing or wrong. Whether a charge more positive than −3 is stable isn't known, since that turns on an energy that this method can't give.", "The remaining notes are on the crystal's structure and ground state.", "r²SCAN leaves the 4f electron of trivalent Ce at the Fermi level, which can make an insulator a metal. A partly filled 4f shell has several states in r²SCAN, and a calculation can end in one that is up to 0.1 eV per atom above the lowest."], "caution": "Some of these results are doubtful; see the notes after them.", "values": {"host_band_gap_eV": 1.15, "stable_charges": [-3, -4], "further_charges_may_be_stable": true, "transition_levels": [{"charges": "-3/-4", "above_valence_band_eV": null, "below_conduction_band_eV": null}], "formation_energy_with_fermi_level_at_valence_band_top_eV": {"-3": null, "-4": 3.36}, "formation_energy_with_fermi_level_in_mid_gap_eV": 1.05, "growth_for_these_energies": {"favours_the_defect": "most", "chemical_potentials_from_elements_at_0_K_eV": {"Ce": -3.99}, "in_equilibrium_with": ["solid FeP₂ from the Materials Project", "solid FeP₄ from the Materials Project"]}, "opposite_growth": {"chemical_potentials_from_elements_at_0_K_eV": {"Ce": -3.11}, "in_equilibrium_with": ["solid CeP from the Materials Project", "solid FeP from the Materials Project"], "adds_to_formation_energy_eV": 0.89}}, "structure": {"cell": {"a": 7.761}, "sites": [["Ce", "2a", 0, 0, 0], ["Fe", "8c", 0.25, 0.25, 0.25], ["P", "24g", 0, 0.151, 0.3513]], "relaxed_in": "r²SCAN", "starting_structure": "a calculated one from the Materials Project"}, "ground_state": {"method": "r²SCAN", "program": "our DFT code", "energy_above_hull_meV_per_atom": 0, "magnetic_order": "none"}, "notes_on_the_results": {"notes": ["Aligned by the mean electrostatic potential, HSE06's valence-band top lies 0.43 eV below r²SCAN's, and its conduction-band bottom 0.16 eV above r²SCAN's, whose gap is 0.56 eV with the supercell's settings. Unless it is said below, a deep level stays put while those edges move, so its depth changes by that edge's shift.", "The level (−3/−4) isn't settled: at a charge of −3, its hole might trap itself in so polar a crystal, and no distortion that would trap it was calculated. It isn't known whether the defect can turn positive.", "At a charge of −4, its 12 nearest P (at first 2.97 Å away) move about 0.1 Å inwards, and its 8 nearest Fe (at first 3.36 Å away) move about 0.05 Å outwards.", "Much of the conduction-band bottom lies on Ce, whose 4f levels r²SCAN misplaces, so the defect's levels are less sure than usual.", "These further numbers aren't settled. A state at a charge of −3 isn't counted, since a carrier might trap itself more deeply. If it is counted, then by r²SCAN's own states, at −2, −3 and −4, (−2/−3) lies 0.08 eV inside the valence band, and (−3/−4) lies 0.14 eV above the valence-band top. A carrier in a wide orbital is counted from its band edge there, and moves with it from r²SCAN to HSE06. The energy of so spread a hole depends on the cell. At its one k-point, the perfect crystal's highest filled level lies 0.30 eV below the valence-band top.", "These numbers aren't settled, and are only for information. With the Fermi level at the valence-band top, the formation energy came out at 3.12 eV or less at a charge of 0, 3.13 eV or less at −1, 3.16 eV or less at −2 and 3.23 eV or less at −3. A bound isn't a run's energy, but that of the next charge with a weakly bound carrier added.", "With the Fermi level less than 0.31 eV below the conduction-band bottom its energy is below zero, so it would form until it had pushed the Fermi level back.", "The size correction reaches 2.0 eV, so the energy at a charge of −4 is less sure. HSE06 may make the gap of a non-magnetic compound of Fe far too wide, as it does pyrite's by over 1 eV, so levels may lie nearer one edge or both than is given. The edges' error also passes into the formation energies of charged states, and of those with a shallow or localised carrier.", "The remaining notes are on the crystal's structure and ground state.", "At its size, the gap in r²SCAN is typically 20 to 40% too narrow, by our tests, and can be under half the real one."], "on_the_method": {"known_error": "This sort of defect wasn't checked systematically, but donors' levels deeper than 0.1 eV were 0.4 eV from measured ones on average, and anion vacancies' 0.6 eV; formation energies were 0.5 eV off for Schottky and Frenkel pairs, nearly all in halides, and a like calculation of neutral oxygen vacancies was 0.8 eV off."}}, "run_times": {"this_property": ["Our DFT code, r²SCAN single point (17 atoms, 4×4×4 k-mesh): 22 s on 4 vCPUs (Intel Xeon Platinum 8175M).", "Our DFT code, HSE06 single point with band energies (17 atoms, 4×4×4 k-mesh, bands at 1 k-point): 54 s on 16 vCPUs (Intel Xeon).", "Our DFT code, r²SCAN single point with band energies (17 atoms, 5×5×5 k-mesh, bands at 4 k-points): 10 s on 4 vCPUs (Intel Xeon).", "Our DFT code, r²SCAN DFPT Γ-point phonons, permittivity and Born charges with their ground state (17 atoms, 6×6×6 k-mesh, 8×8×8 k-mesh for the field's response in a reduced basis): 9.9 min on 16 vCPUs (AMD EPYC).", "pydefect, finite-size charge corrections, 13 runs: 2 to 3 s each on 4 vCPUs (AMD EPYC), summing to 32 s.", "Its runs, timed or not, include those on the perfect crystal, and any on an element, but not those behind its hull of competing phases."]}}